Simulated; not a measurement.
{"formula": "Ca2CeHfAs4", "space_group": "P2/m", "property": "band gap", "method": {"name": "HSE06, without phonons or spin–orbit coupling, but for the values that name the coupling", "program": "dft", "known_error": "In our three tests on gaps that end in an empty f level, HSE06 without spin–orbit coupling lay 0 to 1.1 eV above the measured optical gap."}, "notes": ["The change that spin–orbit coupling makes to the gap is from HSE06 made self-consistent with it.", "The remaining notes are on the crystal's structure and ground state.", "r²SCAN leaves the 4f electron of trivalent Ce at the Fermi level, which can make an insulator a metal. A partly filled 4f shell has several states in r²SCAN, and a calculation can end in one that is up to 0.1 eV per atom above the lowest."], "caution": "The crystal's structure or ground state is in some doubt; see the notes after the results.", "values": {"band_gap_eV": 0.37, "gap_type": "direct", "valence_top_at": "Γ", "conduction_bottom_at": "Γ", "least_direct_gap_eV": 0.37, "band_gap_with_spin_orbit_eV": 0.32, "least_direct_gap_with_spin_orbit_eV": 0.32}, "structure": {"cell": {"a": 7.088, "b": 4.094, "c": 7.191, "beta": 109.01}, "sites": [["Ca", "1a", 0, 0, 0], ["Ca", "1e", 0.5, 0.5, 0], ["Ce", "1f", 0, 0.5, 0.5], ["Hf", "1g", 0.5, 0, 0.5], ["As", "2m", 0.2574, 0, 0.7309], ["As", "2n", 0.2699, 0.5, 0.2747]], "relaxed_in": "r²SCAN", "starting_structure": "a calculated one from the Alexandria database"}, "ground_state": {"method": "r²SCAN", "program": "dft", "energy_above_hull_meV_per_atom": 18, "band_gap_eV": 0.35, "band_gap_with_spin_orbit_eV": 0.31, "magnetic_order": "none"}, "notes_on_the_results": {"notes": ["The remaining notes are on the crystal's structure and ground state.", "Its Ce comes out tetravalent, with no moment, which is doubtful in a compound without N, O, F or Cl: in our tests Ce was trivalent in all 30 such compounds that had a gap and a measured structure, though most of their formulas ask for that. So the real crystal, if it exists, may have moments on Ce, and then a narrower gap or none, whatever the method's usual error."]}, "run_times": {"this_property": ["HSE06 single point with band energies (8 atoms, 80 k-points, bands at 6 k-points): 2.6 min on 16 vCPUs (Intel Xeon).", "HSE06 single point (8 atoms, 16 k-points): 52 s on 16 vCPUs (Intel Xeon).", "HSE06+SOC single point (8 atoms, 16 k-points): 3.4 min on 16 vCPUs (Intel Xeon).", "Together these used 1.8 vCPU-hours."]}}